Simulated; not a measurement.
{"formula": "Y6GeTe2Se3", "space_group": "C2/m", "property": "Bader charges", "method": {"name": "r²SCAN+rVV10, with Bader's analysis of the density", "program": "our DFT code", "known_error": "In our tests on over 100 crystals, our DFT code's and VASP's mean charges of an element differed by 0.01 e in the median, and by about 0.3 e at most, in perchlorates, where our DFT code's match a calculation with all the electrons."}, "notes": ["A Bader charge is not an oxidation state: in a salt it's usually smaller, and in an alloy it also counts how the atoms share the space.", "Our own script averages the atoms' charges, and gives any maximum of the density on a bond between two like atoms of a non-metal or metalloid to those atoms.", "Electrons between the atoms, as in an electride, count as an atom's unless the density has a maximum there.", "The values leave out spin–orbit coupling."], "values": {"mean_charges_e": {"Y": 1.68, "Ge": -2.26, "Te": -1.48, "Se": -1.63}, "mean_basin_volumes_Å3": {"Y": 16.5, "Ge": 34.8, "Te": 39.1, "Se": 32.4}}, "structure": {"cell": {"a": 7.275, "b": 12.574, "c": 7.18, "beta": 109.62}, "sites": [["Y", "4i", 0.2179, 0, 0.7358], ["Y", "8j", 0.2389, 0.1536, 0.2588], ["Ge", "2a", 0, 0, 0], ["Te", "4g", 0, 0.335, 0], ["Se", "2d", 0, 0.5, 0.5], ["Se", "4h", 0, 0.176, 0.5]], "relaxed_in": "r²SCAN+rVV10", "starting_structure": "a calculated one from the Alexandria database"}, "ground_state": {"method": "r²SCAN+rVV10", "program": "our DFT code", "energy_above_hull_meV_per_atom": 28, "magnetic_order": "none"}, "run_times": {"this_property": ["Our DFT code, r²SCAN+rVV10 single point with Bader charges (12 atoms, 288 k-points): 24 s on 16 vCPUs (AMD EPYC)."]}}